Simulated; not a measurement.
{"formula": "Hf5Sn3", "space_group": "P6_3/mcm", "property": "relaxed structure and ground state", "method": {"name": "OFR2", "program": "VASP 6.6.1", "in_general": "The crystal is relaxed with density functional theory in VASP, a plane-wave PAW code, using OFR2, a meta-GGA functional that takes the density's Laplacian in place of the orbitals' kinetic energy, with spin. DFT starts from a learned potential's guess (PET-MAD or PET-OMat) where that lies near the starting structure, and from the starting structure too where the guess goes far. A few collinear magnetic orders are tried wherever a moment survives, and the relaxation keeps the starting symmetry unless such an order lowers it. All this is at 0 K, for perfectly ordered crystals, without zero-point energy, spin–orbit coupling, a Hubbard U or long-range dispersion forces. VASP gives the energies, forces and stresses, and our own optimiser moves the atoms and the cell, with the stress corrected for the finite cutoff. In our tests 14 of 17 magnets with up to four atoms gave a result, for 4 to 38 core-hours each, and most larger ones hadn't after three hours on 16 CPUs. Its stress missed its energy's slope by enough to move the volumes of elemental H, Mn and Fe by 4 to 5%, and its forces on Zr were noisy by up to 0.08 eV/Å. Two elements that it doesn't take here converged in it to energies that seem too low by over 0.1 eV per atom, and a compound could do the same.", "caveats": ["In our tests this functional took one or more elements, which it isn't run on, to energies that seem too low by over 0.1 eV per atom. A compound could do the same."]}, "values": {"volume_Å3_per_atom": 21.41, "density_g_per_cm3": 12.1, "formation_energy_eV_per_atom": -0.406, "band_gap_eV": 0.0, "magnetic_order": "none"}, "structure": {"cell": {"a": 8.359, "c": 5.662}, "sites": [["Hf", "4d", "1/3", "2/3", 0], ["Hf", "6g", 0.2446, 0, 0.25], ["Sn", "6g", 0.6072, 0, 0.25]], "relaxed_in": "OFR2", "starting_structure": "a measured one from the Crystallography Open Database", "before_relaxation": {"space_group": "P6_3/mcm", "cell": {"a": 8.376, "c": 5.737}, "sites": [["Hf", "4d", "1/3", "2/3", 0], ["Hf", "6g", 0.24, 0, 0.25], ["Sn", "6g", 0.615, 0, 0.25]]}}, "measured": ["Measured at an unlisted temperature: a = 8.376 Å and c = 5.737 Å (Monatshefte für Chemie 91, 1174, 1960; COD 1523285). The relaxed volume is 1.7% smaller. In the measured cell, the relaxed fractional coordinates put every atom within 0.07 Å of its measured place."], "notes_on_the_results": {"notes": ["Relaxed Hf₅Sn₃: space group P6_3/mcm, 16 atoms in the primitive cell, 21.41 Å³ per atom, 12.10 g/cm³", "Neighbours: Hf1 has 8 Hf (2 at 2.83 and 6 at 3.52 Å) and 6 Sn at 2.94 Å. Hf2 has 5 Sn (2 at 2.87, 1 at 3.03 and 2 at 3.09 Å) and 10 Hf (4 at 3.49, 4 at 3.52 and 2 at 3.54 Å). Sn has 9 Hf at 2.87 to 3.09 Å and 2 Sn at 3.35 Å.", "Formation energy: −0.406 eV per atom, from hcp Hf (space group P6_3/mmc) and grey Sn (space group Fd-3m).", "Magnetism: no moments. No lower state came from starting with parallel spins.", "Band gap (OFR2): none, so it is a metal. The density of states at the Fermi level, averaged over about 0.1 eV, is 0.47 per eV per atom."]}, "run_times": {"this_calculation": ["VASP, OFR2 single point, 2 runs (16 atoms, light settings): 13 min (96 k-points) and 78 min (36 k-points, spin-polarised) on 4 vCPUs (AMD EPYC).", "VASP, OFR2 single point, 2 runs (16 atoms): 9.5 min (96 k-points, spin-polarised, light settings) and 10 min (175 k-points) on 16 vCPUs.", "The learned potential PET-OMat, finite-difference Hessian to precondition DFT's relaxation, 2 runs (16 atoms): 8 to 9 s each on 4 vCPUs (AMD EPYC).", "VASP, OFR2 relaxation, 2 runs (16 atoms): 19 min (175 k-points, 3 steps) and 26 min (96 k-points, 4 steps) on 16 vCPUs.", "VASP, OFR2 single point with band energies (16 atoms, 175 k-points, bands at 68 k-points): 16 min on 16 vCPUs (AMD EPYC).", "Together these used 28 vCPU-hours."]}}